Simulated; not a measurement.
{"formula": "FeON", "space_group": "I4/mmm", "property": "dielectric response", "method": {"name": "r²SCAN finite displacements for the vibrations and the Born charges, by forces and Berry phases, and PBEsol+U (U = 3.5 eV on Fe) perturbation theory for the electronic permittivity, at 0 K, in its magnetic order and averaged over that order's domains", "program": "dft", "known_error": "In our tests on magnetic insulators, nearly all with a U, PBEsol's electronic permittivity on its own structures was typically 17% above the measured one (17 crystals, whose mean errors ran from 5 to 40%), and in CrN, where it stood in as it does here, both permittivities were about 35% above those of one measured film."}, "notes": ["The indices and the reflectance, at normal incidence, hold well below the gap and above the vibrations, and the polarisability is by Clausius and Mossotti's relation. A single permittivity is a mean over directions, and the single index and the reflectance follow from the mean electronic permittivity. The principal indices are listed lowest first, and the birefringence is their spread.", "Tensors have x along a and y in the plane of a and b, and a Born tensor is that of the atom at its site's listed position, with a row for each direction of the field.", "The listed frequencies are harmonic, at Γ and transverse, with each degenerate set given once. Stability away from Γ wasn't calculated.", "The remaining notes are on the crystal's structure and ground state.", "r²SCAN can choose the wrong magnetic order, or give one to a crystal that really has none."], "caution": "Some of these results are doubtful; see the notes after them.", "values": {"static_permittivity": 35.1, "electronic_permittivity": 10.4, "ionic_permittivity": 24.7, "refractive_index": 3.23, "principal_refractive_indices": [2.653, 2.653, 4.143], "birefringence": 1.49, "reflectance_below_the_gap": 0.278, "electronic_polarisability_Å3_per_formula_unit": 5.73, "static_permittivity_tensor": [[26.2, 0, 0], [0, 26.2, 0], [0, 0, 52.8]], "electronic_permittivity_tensor": [[7.04, 0, 0], [0, 7.04, 0], [0, 0, 17.2]], "born_charges_e": [{"site": "Fe", "mean": 4.26, "tensor": [[3.37, 0, 0], [0, 3.37, 0], [0, 0, 6.06]]}, {"site": "O", "mean": -3.43, "tensor": [[-3.05, 0, 0], [0, -3.05, 0], [0, 0, -4.17]]}, {"site": "N", "mean": -0.84, "tensor": [[-0.32, 0, 0], [0, -0.32, 0], [0, 0, -1.88]]}], "infrared_active_frequencies_cm-1": [170, 285, 288, 522], "permittivity_that_each_adds": [4.15, 8.65, 11.6, 0.26], "other_optical_frequencies_cm-1": [121, 298, 311, 391, 429, 2040], "highest_polar_longitudinal_frequency_cm-1": 563}, "structure": {"cell": {"a": 2.929, "c": 14.755}, "sites": [["Fe", "4e", 0, 0, 0.1663], ["O", "4e", 0, 0, 0.3119], ["N", "4e", 0, 0, 0.0387]], "relaxed_in": "r²SCAN", "starting_structure": "a calculated one from the Alexandria database"}, "ground_state": {"method": "r²SCAN", "program": "dft", "energy_above_hull_meV_per_atom": 151, "magnetic_order": "antiferromagnetic"}, "notes_on_the_results": {"notes": ["Those differ slightly, which adds to the error of any difference between the runs, and can by itself fail a check.", "Perturbation theory here doesn't take r²SCAN with spin, so the electronic permittivity is PBEsol+U's, on the same structure. HSE06 gave no electronic permittivity. Its response stopped, since the state that its electrons had reached wasn't a minimum of the energy. So PBEsol stood in for HSE06, with a U of 3.5 eV on Fe. In our tests PBEsol+U's value was 8 to 34% above HSE06's in seven magnets, and 81% in one with a narrow gap, so it doesn't compare well with another crystal's in HSE06.", "Of the 24.7 that the ions add to the mean permittivity, 11.6 comes from the vibration at 288 cm⁻¹ (kinetic energy 72% O and 27% Fe), 8.65 from that at 285 cm⁻¹ (81% O and 12% Fe) and 4.15 from that at 170 cm⁻¹ (77% N and 23% Fe). The polar vibrations' mean frequency, weighted by what each adds and taken over inverse squares, is 251 cm⁻¹.", "The lowest optical vibration's kinetic energy is 95% Fe, and the highest one's 100% N.", "With so narrow a gap the electronic permittivity can be far off.", "Whether it has a gap depends on its magnetic state, since it is a metal in at least one other that was tried.", "The structure's symmetry forbids piezoelectricity.", "For comparison, the crystal was relaxed again and calculated wholly in PBEsol, with a U of 3.5 eV on Fe. Its volume there is 7.1% larger, and its space group is C2/c. Its gap on the k-mesh is then 0.70 eV. That gives a mean electronic permittivity of 7.86 and a static one of 16.4, with the lowest vibration at 97 cm⁻¹. That relaxation, and any run in PBEsol with phonons or Berry phases, count in this record's times, but not in its values.", "PBEsol+U's electronic permittivity is for the lowest filling of the d orbitals that a search found in that functional. That filling can have less symmetry than the crystal, and its tensor is averaged over its domains.", "The remaining notes are on the crystal's structure and ground state.", "The crystal's relaxation began in space group Fmmm with 6 atoms in the primitive cell, and ended within 0.03 Å of the higher symmetry of space group I4/mmm.", "In its magnetic order, a distortion strains the crystal by up to 0.5% and shifts atoms by up to 0.01 Å, which is averaged out in the structure that is given.", "Without a U, the gap in r²SCAN of a compound with moments on an open d shell can be several times too narrow."]}, "run_times": {"this_property": ["r²SCAN finite-difference Γ-point phonons with their ground state (12 atoms, 336 k-points, spin-polarised): 9.5 min on 16 vCPUs (Intel Xeon).", "r²SCAN single point with Berry-phase polarisation, 19 runs (12 atoms, 455 k-points, spin-polarised): 9 to 65 s each on 16 vCPUs, summing to 13 min.", "HSE06 single point (12 atoms, 72 k-points, spin-polarised): 46 s on 16 vCPUs (Intel Xeon).", "HSE06 DFPT permittivity and Born charges with their ground state, stopped by an error, 2 runs (12 atoms, 72 k-points, spin-polarised): 6.0 to 6.6 min each on 32 vCPUs (Intel Xeon).", "PBEsol+U single point, 9 runs (12 atoms, spin-polarised): from 12 s to 40 s (both of those: 84 k-points) on 4 vCPUs (Intel Xeon), summing to 3.9 min.", "PBEsol+U single point, 2 runs (12 atoms, spin-polarised): 22 s (336 k-points) and 52 s (384 k-points) on 16 vCPUs (Intel Xeon).", "PBEsol+U search for the lowest filling of the orbitals, 3 runs (12 atoms, 20 k-points, spin-polarised, light settings): 14 to 37 s each on 4 vCPUs (Intel Xeon), summing to 85 s.", "PBEsol+U search for the lowest filling of the orbitals (12 atoms, 20 k-points, spin-polarised, light settings): 6 s on 16 vCPUs (Intel Xeon).", "PBEsol+U single point (12 atoms, 84 k-points, spin-polarised): 80 s on 4 vCPUs (Intel Xeon).", "PBEsol+U single point, 3 runs (12 atoms, spin-polarised): from 7 s (56 k-points, light settings) to 1.9 min (84 k-points) on 16 vCPUs (Intel Xeon), summing to 2.1 min.", "PBEsol+U single point with band energies, 5 runs (12 atoms, 336 k-points, spin-polarised): from 13 s (bands at 37 k-points) to 57 s (bands at 467 k-points) on 16 vCPUs, summing to 2.8 min.", "PBEsol+U DFPT permittivity and Born charges with their ground state (12 atoms, 216 k-points, 864-point k-mesh for the field's response in a reduced basis, 1,440-point k-mesh for the sum of the electric susceptibility, spin-polarised): 9.6 min on 32 vCPUs (Intel Xeon).", "PBEsol+U relaxation, 3 runs (12 atoms, spin-polarised): from 19 s (150 k-points, 2 steps) to 65 s (160 k-points, 18 steps) on 16 vCPUs (Intel Xeon), summing to 2.2 min.", "PBEsol+U DFPT Γ-point phonons, permittivity and Born charges with their ground state (12 atoms, 336 k-points, further k-points of its own for the field's response, spin-polarised): 18 min on 16 vCPUs (Intel Xeon).", "Together these used 26 vCPU-hours."]}}